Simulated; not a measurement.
{"material": "HfO2 with Al on 3.12% of the cation sites and F on 1.56% of the anion sites, stress-free", "wanted": "its permittivity, stiffness and piezoelectric constants", "series": ["Fluorite oxides with 1 Al on cation sites and 1 F on anion sites, in a cell of 32 formula units, stress-free: the host changes", "HfO2 with 1 X on cation sites and 1 F on anion sites, in a cell of 32 formula units, stress-free: the element X changes", "HfO2 with 1 Al on cation sites and 1 X on anion sites, in a cell of 32 formula units, stress-free: the element X changes", "HfO2 with n Al on cation sites and n F on anion sites, in a cell of 32 formula units, stress-free: the number n changes"], "method": "Plane-wave PAW DFT in our DFT code, at 0 K, in a neutral periodic cell of 32 formula units, Hf31AlO63F, with a smooth cutoff centred at 570 eV (510 in HSE06). Structures were searched with the learned potential PET-MAD, and relaxed on the forces of r²SCAN+rVV10. The cations are in one fixed quasi-random arrangement. Vacancies and guest anions are on the lowest sites that a search of each stress-free phase found. The search for the tetragonal phase leans against forms in which Hf and Zr lose their eighth bond, so such a form can lie lower. The cell's edges are relaxed and its angles held, but for the monoclinic one. Values in r²SCAN, PBEsol, LDA and HSE06 are each relaxed again in that functional, on its own lattice. Gaps are between the last filled and the first empty level on four k-points that include Γ, after a search for lower electronic states. Optical permittivities and Born charges are by perturbation theory, on k-points that our DFT code refines. The ions' harmonic response, the stiffness and the Berry phases are by finite differences on the k-point (¼, ¼, ¼), and in HSE06 on those four points.", "definitions": "Permittivities are relative and at fixed strain, stiffnesses are at fixed field, and piezoelectric constants are the proper ones. All are those of one domain, with no part from moving walls, hopping defects or a change of phase. Axes 1, 2 and 3 are x, y and z, which lie along or near each cell's a, b and c. In the polar phase a is the long axis, and c points along the polarisation as counted from the fluorite structure. The tetragonal phase has a cell like the fluorite's, and its fourfold axis is that of its largest shift, which is usually a. d33f is along c, with the plane across it clamped. A mean is a third of the trace. The effective polar frequency is that at which one vibration with all the Born charges' strength would give the ions' part of the permittivity. The shifts are means along axis 3, for a field or a strain along it, and linearity is tested only there. Coordinations are Hoppe's effective ones.", "known_errors": ["Mean errors of r²SCAN+rVV10 against measurements at room temperature, with marks that were set beforehand: monoclinic and polar fluorites' static permittivity, 17% on 4 values (mark 25%); bulk yttria-stabilised zirconia's static permittivity, 21% on 4 values (mark 20%) and 44% on 1 change with doping, which misses; doped tetragonal and cubic films' static permittivity, 41% on 6 values (mark 25%), which misses; yttria-stabilised zirconia's optical permittivity, 9% on 1 value (mark 10%).", "For HfO2 and its alloys alone, the sizes were off by these amounts: static permittivity −31 to +145% (8 values).", "For ZrO2 and its alloys alone, the sizes were off by these amounts: static permittivity −11 to +27% (6 values); optical permittivity +9% (1 value).", "Laboratories differ by up to about half on these permittivities. Stiffnesses, piezoelectric constants, strained films and uncompensated vacancies weren't checked against measurements.", "Against denser k-meshes, in one or two doped cells, the semilocal permittivities, stiffnesses and e33 moved by 0.2% at most, and the shears' e by under 2%, but the one k-point splits tetragonal HfO2's two equal principal values by up to 6%.", "In 16 polar cells VASP, along our DFT code's patterns of shifts, differed on average by 2.9% in the ions' part of ε33, 3.7% in e33 and 0.6% in C33.", "In 3 doped hafnias, the standard deviation between two or three quasi-random arrangements was 0 to 2% in the monoclinic phase's mean static permittivity, 1 to 5% in the polar one's, 18 to 39% in the tetragonal one's and 7 to 43% in e33.", "In 5 doped zirconias, the standard deviation between two or three quasi-random arrangements was 0 to 1% in the monoclinic phase's mean static permittivity, 1 to 10% in the polar one's, 2 to 7% in the tetragonal one's and 3 to 32% in e33."], "doubts": ["Some of these results are doubtful; see the notes after them."], "phases": {"polar orthorhombic (Pca2₁)": {"mean_static_permittivity": {"r²SCAN+rVV10": 20.8, "r²SCAN": 21.6, "PBEsol": 22.2, "LDA": 21.0, "HSE06": 20.9}, "static_permittivity_11_22_33": {"r²SCAN+rVV10": [18.3, 22.5, 21.7], "r²SCAN": [18.8, 23.5, 22.5], "PBEsol": [19.5, 24.4, 22.6], "LDA": [18.6, 23.1, 21.2], "HSE06": [18.1, 22.6, 22.0]}, "mean_optical_permittivity": {"r²SCAN+rVV10": 4.66, "r²SCAN": 4.63, "PBEsol": 5.05, "LDA": 5.07, "HSE06": 4.35}, "e33_C_per_m2": {"r²SCAN+rVV10": -1.42, "r²SCAN": -1.32, "PBEsol": -1.36, "LDA": -1.48, "HSE06": -1.34}, "e31_C_per_m2": {"r²SCAN+rVV10": -1.84, "r²SCAN": -2.14, "PBEsol": -1.8, "LDA": -1.5, "HSE06": -2.18}, "e32_C_per_m2": {"r²SCAN+rVV10": -1.53, "r²SCAN": -1.54, "PBEsol": -1.49, "LDA": -1.45, "HSE06": -1.5}, "e15_C_per_m2": {"r²SCAN+rVV10": -0.32, "r²SCAN": -0.4, "PBEsol": -0.31, "LDA": -0.24, "HSE06": -0.42}, "e24_C_per_m2": {"r²SCAN+rVV10": 0.59, "r²SCAN": 0.58, "PBEsol": 0.63, "LDA": 0.67, "HSE06": 0.48}, "d33_pm_per_V": {"r²SCAN+rVV10": -1.9, "r²SCAN": -1.5, "PBEsol": -1.9, "LDA": -2.3, "HSE06": -1.6}, "d31_pm_per_V": {"r²SCAN+rVV10": -3.6, "r²SCAN": -5.0, "PBEsol": -3.6, "LDA": -2.2, "HSE06": -5.3}, "d32_pm_per_V": {"r²SCAN+rVV10": -1.9, "r²SCAN": -1.7, "PBEsol": -1.9, "LDA": -1.9, "HSE06": -1.4}, "d15_pm_per_V": {"r²SCAN+rVV10": -3.5, "r²SCAN": -4.7, "PBEsol": -3.7, "LDA": -2.4, "HSE06": -5.1}, "d24_pm_per_V": {"r²SCAN+rVV10": 6.2, "r²SCAN": 6.2, "PBEsol": 7.2, "LDA": 7.2, "HSE06": 5.1}, "d33f_pm_per_V": {"r²SCAN+rVV10": -3.5, "r²SCAN": -3.25, "PBEsol": -3.52, "LDA": -3.69, "HSE06": -3.28}, "C11_C22_C33_GPa": {"r²SCAN+rVV10": [383, 410, 405], "r²SCAN": [355, 408, 406], "PBEsol": [366, 391, 387], "LDA": [407, 410, 401], "HSE06": [347, 413, 409]}, "C23_C13_C12_GPa": {"r²SCAN+rVV10": [134, 110, 146], "r²SCAN": [132, 100, 134], "PBEsol": [130, 109, 141], "LDA": [139, 126, 161], "HSE06": [132, 95, 131]}, "C44_C55_C66_GPa": {"r²SCAN+rVV10": [95, 92, 133], "r²SCAN": [93, 85, 127], "PBEsol": [88, 86, 125], "LDA": [93, 95, 136], "HSE06": [95, 83, 126]}, "Hill_bulk_and_shear_moduli_GPa": {"r²SCAN+rVV10": [219, 116], "r²SCAN": [211, 112], "PBEsol": [211, 109], "LDA": [230, 116], "HSE06": [208, 112]}, "gap_eV": {"r²SCAN+rVV10": 4.96, "r²SCAN": 4.97, "PBEsol": 4.37, "LDA": 4.35, "HSE06": 6.13}, "lattice_constants_A": {"r²SCAN+rVV10": [5.235, 5.007, 5.041], "r²SCAN": [5.254, 5.019, 5.057], "PBEsol": [5.232, 5.007, 5.039], "LDA": [5.183, 4.967, 4.995], "HSE06": [5.253, 5.023, 5.059]}, "what_explains_them_in_r²SCAN+rVV10": {"volume_per_cation_site_A3": 33.03, "density_g_per_cm3": 10.348, "by_element": {"Al": {"coordination": 5.9, "bond_A": 1.948, "bader_charge_e": 2.61, "mean_born_charge_e": 3.41, "shift_against_O_pm_per_MV_per_cm": 0.46, "shift_against_O_pm_per_percent_of_strain": -1.07}, "Hf": {"coordination": 6.7, "bond_A": 2.128, "bader_charge_e": 2.73, "mean_born_charge_e": 5.18, "shift_against_O_pm_per_MV_per_cm": 0.69, "shift_against_O_pm_per_percent_of_strain": -1.03}, "O": {"coordination": 3.4, "bond_A": 2.12, "bader_charge_e": -1.37, "mean_born_charge_e": -2.58}, "F": {"coordination": 2.1, "bond_A": 2.116, "bader_charge_e": -0.87, "mean_born_charge_e": -1.49, "shift_against_O_pm_per_MV_per_cm": -0.58, "shift_against_O_pm_per_percent_of_strain": -0.66}}, "largest_shear_stress_that_the_held_shape_leaves_GPa": 0.7, "anions'_mean_polar_shift_A": 0.271, "vacancies'_and_guest_anions'_sites": [{"what": "F", "bonded_sites": ["Al", "Hf", "Hf"], "nearest_dopant_A": 2.0}], "effective_polar_frequency_per_cm": 310, "ions'_part_of_the_permittivity_33": {"linear": 17.1, "between fields of ±1 MV/cm": 17.1}, "with_the_ions_clamped": {"e33_C_per_m2": 0.59, "C33_GPa": 454}, "ions'_part_of_e33_C_per_m2": {"linear": -2.01, "between strains of ±0.5%": -2.01}}}, "tetragonal (P4₂/nmc)": {"mean_static_permittivity": {"r²SCAN+rVV10": 28.2, "r²SCAN": 28.1, "PBEsol": 28.6, "LDA": 52.6, "HSE06": 26.2}, "static_permittivity's_principal_values": {"r²SCAN+rVV10": [17.7, 33.1, 33.9], "r²SCAN": [17.7, 33.0, 33.5], "PBEsol": [18.7, 33.4, 33.7], "LDA": [18.9, 68.8, 70.2], "HSE06": [17.7, 30.3, 30.6]}, "mean_optical_permittivity": {"r²SCAN+rVV10": 4.64, "r²SCAN": 4.61, "PBEsol": 5.03, "LDA": 5.13, "HSE06": 4.33}, "Hill_bulk_and_shear_moduli_GPa": {"r²SCAN+rVV10": [206, 76]}, "gap_eV": {"r²SCAN+rVV10": 5.06, "r²SCAN": 5.08, "PBEsol": 4.47, "LDA": 4.46, "HSE06": 6.25}, "lattice_constants_A": {"r²SCAN+rVV10": [5.181, 5.043, 5.043], "r²SCAN": [5.215, 5.061, 5.082], "PBEsol": [5.173, 5.042, 5.042], "LDA": [5.102, 5.0, 5.0], "HSE06": [5.209, 5.063, 5.085]}, "share_of_Hf_and_Zr_with_eight_bonds_of_those_that_vacancies_allow": {"r²SCAN+rVV10": 0.45, "r²SCAN": 0.39, "PBEsol": 0.45, "LDA": 1.0, "HSE06": 0.39}, "what_explains_them_in_r²SCAN+rVV10": {"volume_per_cation_site_A3": 32.95, "density_g_per_cm3": 10.375, "by_element": {"Al": {"coordination": 4.7, "bond_A": 1.831, "bader_charge_e": 2.6, "mean_born_charge_e": 3.2, "shift_against_O_pm_per_MV_per_cm": 0.57}, "Hf": {"coordination": 6.6, "bond_A": 2.126, "bader_charge_e": 2.73, "mean_born_charge_e": 5.19, "shift_against_O_pm_per_MV_per_cm": 1.19}, "O": {"coordination": 3.3, "bond_A": 2.115, "bader_charge_e": -1.37, "mean_born_charge_e": -2.58}, "F": {"coordination": 1.2, "bond_A": 1.887, "bader_charge_e": -0.88, "mean_born_charge_e": -1.47, "shift_against_O_pm_per_MV_per_cm": -0.13}}, "largest_shear_stress_that_the_held_shape_leaves_GPa": 0.8, "anions'_mean_tetragonal_shift_along_a_b_c_A": [0.3, 0.03, 0.03], "vacancies'_and_guest_anions'_sites": [{"what": "F", "bonded_sites": ["Al", "Hf", "Hf", "Hf"], "nearest_dopant_A": 2.1}], "effective_polar_frequency_per_cm": 256, "ions'_part_of_the_permittivity_33": {"linear": 29.0, "between fields of ±1 MV/cm": 29.2}}}, "monoclinic (P2₁/c)": {"mean_static_permittivity": {"r²SCAN+rVV10": 17.1, "r²SCAN": 17.4, "PBEsol": 18.0, "LDA": 17.3, "HSE06": 16.8}, "static_permittivity's_principal_values": {"r²SCAN+rVV10": [14.1, 18.0, 19.2], "r²SCAN": [14.5, 18.3, 19.6], "PBEsol": [14.9, 18.8, 20.3], "LDA": [14.2, 18.1, 19.5], "HSE06": [14.2, 17.4, 18.7]}, "mean_optical_permittivity": {"r²SCAN+rVV10": 4.51, "r²SCAN": 4.48, "PBEsol": 4.87, "LDA": 4.9, "HSE06": 4.21}, "Hill_bulk_and_shear_moduli_GPa": {"r²SCAN+rVV10": [197, 99]}, "gap_eV": {"r²SCAN+rVV10": 4.57, "r²SCAN": 4.6, "PBEsol": 3.97, "LDA": 3.93, "HSE06": 5.75}, "lattice_constants_A": {"r²SCAN+rVV10": [5.276, 5.088, 5.161], "r²SCAN": [5.305, 5.11, 5.16], "PBEsol": [5.279, 5.092, 5.158], "LDA": [5.223, 5.044, 5.123], "HSE06": [5.31, 5.121, 5.156]}, "what_explains_them_in_r²SCAN+rVV10": {"angles_deg": [90.0, 90.0, 99.2], "volume_per_cation_site_A3": 34.19, "density_g_per_cm3": 9.998, "by_element": {"Al": {"coordination": 5.3, "bond_A": 1.93, "bader_charge_e": 2.6, "mean_born_charge_e": 3.4, "shift_against_O_pm_per_MV_per_cm": 0.83}, "Hf": {"coordination": 6.7, "bond_A": 2.123, "bader_charge_e": 2.72, "mean_born_charge_e": 5.11, "shift_against_O_pm_per_MV_per_cm": 0.49}, "O": {"coordination": 3.4, "bond_A": 2.117, "bader_charge_e": -1.37, "mean_born_charge_e": -2.55}, "F": {"coordination": 3.0, "bond_A": 2.231, "bader_charge_e": -0.84, "mean_born_charge_e": -1.5, "shift_against_O_pm_per_MV_per_cm": -0.49}}, "largest_shear_stress_that_the_held_shape_leaves_GPa": 0.5, "vacancies'_and_guest_anions'_sites": [{"what": "F", "bonded_sites": ["Al", "Hf", "Hf"], "nearest_dopant_A": 2.0}], "effective_polar_frequency_per_cm": 346, "ions'_part_of_the_permittivity_33": {"linear": 13.4, "between fields of ±1 MV/cm": 13.4}}}}, "changes": {"from": "HfO2, stress-free", "the polar phase's mean static permittivity": {"r²SCAN+rVV10": -0.1, "r²SCAN": 0.0, "PBEsol": -0.1, "LDA": -0.1, "HSE06": 0.1, "methods_agree_on_the_sign": "too close to tell"}, "the polar phase's e33, in C/m²": {"r²SCAN+rVV10": -0.02, "r²SCAN": -0.05, "PBEsol": -0.02, "LDA": -0.01, "HSE06": -0.04, "methods_agree_on_the_sign": "too close to tell"}, "the polar phase's d33 with its plane clamped, in pm/V": {"r²SCAN+rVV10": -0.08, "r²SCAN": -0.15, "PBEsol": -0.1, "LDA": -0.05, "HSE06": -0.17, "methods_agree_on_the_sign": "too close to tell"}, "the tetragonal phase's mean static permittivity": {"r²SCAN+rVV10": -51.4, "r²SCAN": -94.0, "PBEsol": -56.8, "LDA": -3.6, "HSE06": -55.1, "methods_agree_on_the_sign": "yes"}, "the monoclinic phase's mean static permittivity": {"r²SCAN+rVV10": -0.2, "r²SCAN": -0.2, "PBEsol": -0.2, "LDA": -0.2, "HSE06": -0.2, "methods_agree_on_the_sign": "too close to tell"}}, "r²SCAN+rVV10_structure_of_the_polar_phase": {"cell_A": [[10.47, 0.0, 0.0], [0.0, 10.013, 0.0], [0.0, 0.0, 10.082]], "fractional_positions": {"Al": "0.9597 0.9883 0.9769", "Hf": "0.9834 0.9902 0.5022; 0.0144 0.7631 0.7572; 0.0191 0.7613 0.2483; 0.9844 0.4889 0.0004; 0.9851 0.4951 0.5012; 0.0150 0.2578 0.7491; 0.0147 0.2598 0.2576; 0.7636 0.9929 0.7483; 0.7734 0.9915 0.2438; 0.7369 0.7579 0.0000; 0.7342 0.7597 0.4995; 0.7662 0.4915 0.7500; 0.7682 0.4913 0.2509; 0.7354 0.2561 0.9997; 0.7338 0.2586 0.4996; 0.4854 0.9903 0.0007; 0.4838 0.9897 0.5009; 0.5151 0.7584 0.7505; 0.5187 0.7583 0.2514; 0.4864 0.4919 0.0016; 0.4836 0.4914 0.4997; 0.5162 0.2593 0.7492; 0.5186 0.2576 0.2506; 0.2636 0.9914 0.7547; 0.2683 0.9888 0.2534; 0.2336 0.7596 0.0037; 0.2322 0.7589 0.5042; 0.2648 0.4943 0.7502; 0.2658 0.4908 0.2491; 0.2420 0.2573 0.9950; 0.2346 0.2578 0.5005", "O": "0.8625 0.8603 0.8741; 0.8818 0.8540 0.6249; 0.8678 0.8541 0.3720; 0.8963 0.8612 0.1165; 0.9322 0.5914 0.8236; 0.8158 0.5893 0.5691; 0.9351 0.5887 0.3198; 0.8179 0.5888 0.0715; 0.8664 0.3545 0.8745; 0.8834 0.3560 0.6247; 0.8688 0.3537 0.3755; 0.8870 0.3503 0.1248; 0.9335 0.0893 0.8195; 0.8157 0.0896 0.5691; 0.9363 0.0889 0.3209; 0.8225 0.0863 0.0600; 0.6144 0.8946 0.8747; 0.6319 0.8951 0.6248; 0.6184 0.8954 0.3747; 0.6396 0.8925 0.1245; 0.6839 0.6611 0.8192; 0.5659 0.6612 0.5688; 0.6850 0.6589 0.3202; 0.5685 0.6598 0.0698; 0.6167 0.3950 0.8749; 0.6331 0.3953 0.6248; 0.6177 0.3941 0.3755; 0.6365 0.3938 0.1250; 0.6826 0.1613 0.8182; 0.5663 0.1605 0.5686; 0.6885 0.1607 0.3156; 0.5684 0.1584 0.0703; 0.3636 0.8564 0.8771; 0.3816 0.8554 0.6279; 0.3682 0.8522 0.3775; 0.3918 0.8562 0.1260; 0.4333 0.5900 0.8208; 0.3172 0.5899 0.5713; 0.4345 0.5874 0.3178; 0.3167 0.5873 0.0705; 0.3669 0.3563 0.8748; 0.3829 0.3552 0.6252; 0.3662 0.3548 0.3745; 0.3872 0.3534 0.1238; 0.4319 0.0920 0.8221; 0.3154 0.0885 0.5714; 0.4364 0.0894 0.3214; 0.3139 0.0883 0.0704; 0.1039 0.8992 0.8926; 0.1309 0.8962 0.6335; 0.1177 0.8947 0.3826; 0.1498 0.8780 0.1404; 0.1824 0.6644 0.8201; 0.0660 0.6616 0.5752; 0.1839 0.6558 0.3273; 0.0708 0.6501 0.0752; 0.1168 0.3947 0.8755; 0.1341 0.3951 0.6250; 0.1161 0.3941 0.3756; 0.1349 0.3755 0.1242; 0.1831 0.1623 0.8194; 0.0655 0.1610 0.5681; 0.1832 0.1595 0.3174", "F": "0.0603 0.1322 0.0621"}}, "notes_on_the_results": {"doubts": ["In r²SCAN+rVV10, r²SCAN, PBEsol and HSE06 the tetragonal cell has distorted with the cell's own period, and only 39 to 45% of the Hf and Zr that could have eight bonds keep them. That can halve its permittivity. The other methods are in a less distorted form.", "The methods disagree widely on the tetragonal phase's mean static permittivity: from 26.2 to 52.6.", "The tetragonal phase's atoms moved further after its cell was relaxed, which leaves a stress of 2.5 GPa in r²SCAN+rVV10 and 2.8 GPa in PBEsol."]}, "run_times": ["one phase's search with PET-MAD, and its r²SCAN+rVV10 relaxations in our DFT code, 6 runs (96 atoms): 719 to 2,388 s each on 8 vCPUs (AMD EPYC).", "r²SCAN+rVV10 relaxations and responses to fields and strains, for 3 phases, in our DFT code (96 atoms): 4,756 s on 16 vCPUs (AMD EPYC).", "the phases relaxed again in r²SCAN, in our DFT code, with steps from PET-MAD (96 atoms): 335 s on 8 vCPUs (AMD EPYC).", "r²SCAN relaxations and responses to fields and strains, for 3 phases, in our DFT code (96 atoms): 2,238 s on 16 vCPUs (AMD EPYC).", "the phases relaxed again in PBEsol, in our DFT code, with steps from PET-MAD (96 atoms): 159 s on 8 vCPUs (AMD EPYC).", "PBEsol relaxations and responses to fields and strains, for 3 phases, in our DFT code (96 atoms): 1,936 s on 16 vCPUs (Intel Xeon).", "the phases relaxed again in LDA, in our DFT code, with steps from PET-MAD (96 atoms): 251 s on 8 vCPUs (AMD EPYC).", "LDA relaxations and responses to fields and strains, for 3 phases, in our DFT code (96 atoms): 1,816 s on 16 vCPUs (AMD EPYC).", "HSE06 relaxations and responses to fields and strains, for 3 phases, in our DFT code (96 atoms): 489 s on one H200."]}